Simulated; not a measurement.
{"formula": "Ag2CuF4", "space_group": "Cmmm", "property": "band gap", "method": {"name": "HSE06, without phonons or spin–orbit coupling", "program": "dft", "known_error": "In our tests on 44 magnetic insulators of 3d metals, HSE06 missed the measured gap, mostly an edge of absorption, by 0.7 eV on average, and was usually too wide."}, "notes": ["Whether the gap is direct is judged in the zone of the magnetic cell, which is twice as large as the crystal's primitive cell and folds its bands.", "Excitations within a partly filled d shell can absorb light far below this gap.", "The remaining notes are on the crystal's structure and ground state.", "r²SCAN can choose the wrong magnetic order, or give one to a crystal that really has none."], "caution": "The crystal's structure or ground state is in some doubt; see the notes after the results.", "values": {"band_gap_eV": 2.76, "gap_type": "indirect", "least_direct_gap_eV": 2.89, "sizes_of_the_largest_moments_within_atomic_spheres_μB": {"Cu": 0.82}}, "structure": {"cell": {"a": 7.73, "b": 9.195, "c": 3.159}, "sites": [["Ag", "4e", 0.25, 0.25, 0], ["Cu", "2c", 0.5, 0, 0.5], ["F", "4g", 0.3196, 0, 0], ["F", "4j", 0, 0.2955, 0.5]], "relaxed_in": "r²SCAN", "starting_structure": "a calculated one from the Alexandria database"}, "ground_state": {"method": "r²SCAN", "program": "dft", "energy_above_hull_meV_per_atom": 60, "band_gap_eV": 0.97, "magnetic_order": "antiferromagnetic", "kind_of_order_is_decided_in_this_method": false}, "notes_on_the_results": {"notes": ["The remaining notes are on the crystal's structure and ground state.", "The crystal lies 60 meV per atom above another structure of this formula, one from our own calculations in space group P2_1/c.", "The magnetic order is undecided, since the lowest states are too close to rank with confidence.", "The gap depends on the order: in r²SCAN and on the same k-points, another state, with a net moment of 1.0 μB per formula unit, has a gap that is 0.11 eV narrower."]}, "run_times": {"this_property": ["HSE06 single point with band energies (14 atoms, 63 k-points, bands at 7 k-points, spin-polarised): 85 s on 16 vCPUs (AMD EPYC)."]}}